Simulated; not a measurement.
{"formula": "CaLa2Mg", "space_group": "P4/mmm", "property": "Bader charges", "method": {"name": "r²SCAN, with Bader's analysis of the density", "program": "our DFT code", "known_error": "In our tests on over 100 crystals, our DFT code's and VASP's mean charges of an element differed by 0.01 e in the median, and by about 0.3 e at most, in perchlorates, where our DFT code's match a calculation with all the electrons."}, "notes": ["A Bader charge is not an oxidation state: in a salt it's usually smaller, and in an alloy it also counts how the atoms share the space.", "Our own script averages the atoms' charges, and gives any maximum of the density on a bond between two like atoms of a non-metal or metalloid to those atoms.", "Electrons between the atoms, as in an electride, count as an atom's unless the density has a maximum there."], "caution": "Some of these results are doubtful; see the notes after them.", "values": {"mean_charges_e": {"Ca": null, "La": 0.13, "Mg": -0.94}, "mean_basin_volumes_Å3": {"Ca": 23.0, "La": 42.2, "Mg": 33.7}, "electrons_outside_the_atoms_per_formula_unit": null}, "structure": {"cell": {"a": 4.047, "c": 8.833}, "sites": [["Ca", "1a", 0, 0, 0], ["La", "2h", 0.5, 0.5, 0.2889], ["Mg", "1b", 0, 0, 0.5]], "relaxed_in": "r²SCAN", "starting_structure": "a calculated one from the Alexandria database"}, "ground_state": {"method": "r²SCAN", "program": "our DFT code", "energy_above_hull_meV_per_atom": 46, "magnetic_order": "antiferromagnetic"}, "notes_on_the_results": {"notes": ["The density has maxima away from the nuclei, whose 0.23 electrons per formula unit belong to no atom.", "Some are so faint that a small change of the density could remove them. Ca has +0.91 e with them and about +0.68 without, so its charge is not settled.", "The basins leave out 3% of the cell, where the density is under 0.001 electrons per bohr³ or belongs to no atom.", "The remaining notes are on the crystal's structure and ground state.", "Only some starts reach its moments, and DFT often gives such a metal moments that the real one lacks, so this one's may not be real."]}, "run_times": {"this_property": ["Our DFT code, r²SCAN single point with Bader charges, 2 runs (8 atoms, 800 k-points, spin-polarised): 90 s to 2.5 min each on 16 vCPUs (Intel Xeon)."]}}